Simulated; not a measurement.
{"formula": "KAuS2", "space_group": "P4/mbm", "property": "refractive index and optical absorption", "method": {"name": "r²SCAN+rVV10 by independent particles, moved to HSE06's gap, without excitons, local fields, phonons or spin–orbit coupling", "program": "dft", "known_error": "In our tests on 54 crystals with direct gaps over 1.2 eV, it missed the refractive index measured below the gap by 3% on average, while Abbe numbers were about a quarter too high, and absorption near the edge was often only half the measured."}, "notes": ["If p, d or f levels of Au form a band edge, spin–orbit coupling mixes them, which can brighten a weak or forbidden transition, though not one that parity forbids.", "The onsets share the error of HSE06's gap. In our tests on 150 semiconductors to which it gave 1 to 4 eV, HSE06 missed the measured gap by 0.3 eV on average, and was up to about 1 eV too narrow in ionic ones.", "Coordinates of k are in the reciprocal axes of the conventional cell.", "The remaining notes are on the crystal's structure and ground state.", "The gap in r²SCAN+rVV10 is typically 20 to 30% too narrow, by our tests."], "structure": {"cell": {"a": 7.405, "c": 3.501}, "sites": [["K", "2a", 0, 0, 0], ["Au", "2d", 0, 0.5, 0], ["S", "4h", 0.1517, 0.6517, 0.5]], "relaxed_in": "r²SCAN+rVV10", "starting_structure": "a calculated one, made by putting other elements into a structure from the Materials Project or the Crystallography Open Database and relaxing it with the learned potential PET-OMat"}, "values": {"refractive_index_at_long_wavelengths": 2.54, "electronic_permittivity": 6.47, "refractive_index_at_589_nm": 2.87, "refractive_index_at_589_nm_by_polarisation": {"across c": 2.53, "along c": 3.45}, "birefringence_at_long_wavelengths": 0.66, "birefringence_at_589_nm": 0.924, "abbe_number": null, "onset_of_direct_absorption_at_1_per_μm_eV": 2.59, "onset_above_band_gap_eV": 0.61, "onset_of_direct_absorption_at_10_per_μm_eV": 2.96, "direct_absorption_at_589_nm_per_μm": 0, "efficiency_of_an_ideal_solar_cell_0.5_μm_thick_by_direct_absorption_percent": 8.6}, "ground_state": {"method": "r²SCAN+rVV10", "program": "dft", "energy_above_hull_meV_per_atom": 0, "magnetic_order": "none"}, "notes_on_the_results": {"notes": ["Every transition is moved up by 0.78 eV, which makes the least direct gap 2.37 eV, as in HSE06. The band gap in HSE06 is 1.98 eV, and without phonons nothing is absorbed between the two.", "The transition across r²SCAN+rVV10's least direct gap, at a point near k = (0, 0, 0.21), is forbidden or nearly so: its Kane energy 2|p|²/m is under 0.01 eV. The first transition at that point whose mean Kane energy is 1 eV or more lies 0.76 eV higher.", "Up to 9 eV, the mean ε₂, smoothed by 0.1 eV, has peaks of 14 at 3.2 eV, 6.6 at 7.1 eV and 6.4 at 7.7 eV.", "The mean index rises by 0.4365 from 656 to 486 nm, for an Abbe number of 4.3, which doesn't count, since the crystal absorbs at or near those wavelengths.", "Sunlight (AM1.5G) offers 14.9 mA/cm² above the band gap of 1.98 eV, of which a film 500 nm thick on a mirror, with no reflection at its front, absorbs 5.7 by direct transitions. With only the radiative loss of a perfect absorber with that gap, a film's efficiency would be 8.6%. With so indirect a gap a real film also absorbs with a phonon's help, as silicon does, and could be far more efficient."]}, "run_times": {"this_property": ["HSE06 single point with band energies (8 atoms, 108 k-points, bands at 6 k-points): 18 s on 16 vCPUs (AMD EPYC).", "r²SCAN+rVV10 single point with independent-particle optics (8 atoms, 80 k-points, 20-point k-mesh for the optics, 76 bands, k·p interpolation between the k-points): 47 s on 4 vCPUs (Intel Xeon).", "r²SCAN+rVV10 single point with independent-particle optics (8 atoms, 80 k-points, 1 k-point for the optics, 15 empty bands): 18 s on 4 vCPUs (Intel Xeon).", "Together these used 9.1 vCPU-minutes."]}}